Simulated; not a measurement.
{"formula": "CsBa2NpO5", "space_group": "Immm", "property": "relaxed structure and formation energy", "method": {"name": "r²SCAN", "program": "dft", "known_error": "On compounds of Pa to Cm in our tests, with or without rVV10, it missed over 50 measured formation enthalpies by 0.07 to 0.08 eV per atom and 147 volumes by 2.2% on average."}, "notes": ["A learned potential took the relaxation's first steps, and DFT finished it. No distortion of lower symmetry was looked for, except any that an order of spins or orbitals brings, so the crystal may be unstable against one.", "The values with spin–orbit coupling rest on a further run, with no atom moved and the spins started along c. All the others leave it out. With Pa to Cm we haven't tested the coupling's effect on the formation energy against measurement, and it can differ much between functionals and between programs.", "The hull is built from a list of measured and predicted phases of these elements, in the same method. Most of those were relaxed by a learned potential and then loosely by DFT, which in a few left the potential's cell as it was.", "In our tests the cohesive energies of Th to Cm missed by up to 1 eV per atom.", "A label such as O1 counts that element's sites, in the structure's order.", "The formation energy is relative to bcc Cs, bcc Ba, α-Np and O₂ molecules.", "Our list of phases has no other structure of this formula, so none was compared.", "A partly filled 5f shell has several states in r²SCAN, and a calculation can end in one that is up to 0.1 eV per atom above the lowest, with another gap and another ranking of the magnetic orders.", "The moments on neptunium are the spins alone, without the orbital moment, which opposes the spin and is usually as large or larger. The real moments on neptunium, and their order, may be quite different, or they may vanish.", "Neptunium has no stable isotope, so this crystal is radioactive.", "With spin–orbit coupling a gap in r²SCAN is usually too narrow, so it needn't be nearer the real one than the gap without.", "r²SCAN can choose the wrong magnetic order, or give one to a crystal that really has none."], "caution": "Some of these results are doubtful; see the notes after them.", "values": {"formation_energy_eV_per_atom": -2.964, "energy_above_hull_meV_per_atom": 0, "cohesive_energy_eV_per_atom": 5.56, "band_gap_eV": 1.1, "gap_is_direct": true, "least_direct_gap_eV": 1.1, "density_g_per_cm3": 6.64, "volume_Å3_per_atom": 20.15, "magnetic_order": "antiferromagnetic", "kind_of_order_is_decided_in_this_method": true, "net_moment_μB_per_formula_unit": 0.0, "formation_energy_with_spin_orbit_eV_per_atom": -2.98, "band_gap_with_spin_orbit_eV": 0.84, "dimensions_of_bonding": 3, "is_polar": false, "nearest_neighbours_Å": {"Np–O": 2.12, "Ba–O": 2.61, "Cs–O": 3.34}, "neighbours": {"Cs": "10 O (2 at 3.34 and 8 at 3.36 Å)", "Ba": "7 O (2 at 2.61, 1 at 2.73 and 4 at 2.87 Å)", "Np": "6 O (4 at 2.12 and 2 at 2.23 Å) [NpO₆ octahedron, angles 83 to 97°]", "O1": "2 Np at 2.23 Å (180° apart), 2 Ba at 2.73 Å and 2 Cs at 3.34 Å", "O2": "1 Np at 2.12 Å, 3 Ba (1 at 2.61 and 2 at 2.87 Å) and 2 Cs at 3.36 Å"}, "shortest_distances_of_other_pairs_Å": {"Ba–Np": 3.53}, "lowest_mixture_of_other_formulas": [{"formula": "Ba3NpO6", "space_group": "P2_1/c", "share_of_atoms": 0.278, "formation_energy_eV_per_atom": -3.199, "structure_is_from": "our own calculations"}, {"formula": "BaNpO3", "space_group": "Pnma", "share_of_atoms": 0.278, "formation_energy_eV_per_atom": -3.433, "structure_is_by_analogy": true}, {"formula": "Cs4NpO5", "space_group": "I4/m", "share_of_atoms": 0.278, "formation_energy_eV_per_atom": -2.324, "structure_is_by_analogy": true}, {"formula": "BaO", "space_group": "Fm-3m", "share_of_atoms": 0.167, "formation_energy_eV_per_atom": -2.759, "structure_is_from": "the Materials Project"}], "energy_above_that_mixture_meV_per_atom": -17}, "structure": {"cell": {"a": 4.461, "b": 6.688, "c": 12.157}, "sites": [["Cs", "2a", 0, 0, 0], ["Ba", "4j", 0.5, 0, 0.2753], ["Np", "2c", 0.5, 0.5, 0], ["O", "2d", 0.5, 0, 0.5], ["O", "8l", 0, 0.21, 0.3689]], "relaxed_in": "r²SCAN", "before_relaxation": {"source": "a calculated one from the Alexandria database", "space_group": "Immm", "cell": {"a": 4.437, "b": 6.786, "c": 12.334}, "sites": [["Cs", "2a", 0, 0, 0], ["Ba", "4j", 0.5, 0, 0.2754], ["Np", "2c", 0.5, 0.5, 0], ["O", "2d", 0.5, 0, 0.5], ["O", "8l", 0, 0.2099, 0.3703]]}}, "notes_on_the_results": {"notes": ["Through its 7 O, Ba shares faces with 2 Np, edges with 6 Ba, and corners with 1 Ba and 2 Np. Through its 6 O, Np shares faces with 4 Ba, and corners with 4 Ba and 2 Np (Np–O–Np 180°). That count leaves out Cs.", "The relaxed crystal is itself among the listed phases, one from Alexandria.", "Its gap is called direct or indirect in the zone of the magnetic cell, which is 4 times as large as the crystal's primitive cell and folds its bands. r²SCAN puts the filled 5f levels of neptunium too high and the empty ones too low, so the real gap may be much wider than r²SCAN's, as it was by 1.5 to 2 eV in our tests of three dioxides.", "Its band edges weren't searched for again with spin–orbit coupling, so its gap with that may be too wide."]}, "run_times": {"relaxation_and_ground_state": ["The learned potential PET-OMat, first guess at the structure, which DFT may not use (9 atoms): 10 s on 4 vCPUs (Intel Xeon).", "r²SCAN single point, 8 runs: from 9 s (9 atoms, 120 k-points, light settings) to 91 s (18 atoms, 60 k-points, spin-polarised, light settings) on 4 vCPUs, summing to 5.9 min.", "r²SCAN single point, 18 runs (spin-polarised): from 10 s (18 atoms, 64 k-points, light settings) to 1.7 min (36 atoms, 64 k-points, light settings) on 16 vCPUs (AMD EPYC), summing to 12 min.", "r²SCAN relaxation (9 atoms, 120 k-points, spin-polarised, 7 steps): 38 s on 16 vCPUs (AMD EPYC).", "r²SCAN single point with band energies, 3 runs (36 atoms, spin-polarised): from 33 s (12 k-points, bands at 11 k-points) to 69 s (72 k-points, bands at 50 k-points) on 16 vCPUs (AMD EPYC), summing to 2.6 min.", "r²SCAN+SOC single point with band energies (36 atoms, 12 k-points, bands at 11 k-points): 6.7 min on 16 vCPUs (AMD EPYC).", "Together these used 6.3 vCPU-hours."]}}